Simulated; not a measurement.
{"formula": "GaSb", "space_group": "F-43m", "property": "the band gap in LAK, TASK, mTASK or HLE17, semilocal stand-ins for a hybrid", "method": {"name": "a meta-GGA made for gaps, starting from the crystal as relaxed in r²SCAN+rVV10", "program": "VASP 6.6.1", "settings": {"functional": "HLE17"}, "run_in": "HLE17", "in_general": "Each meta-GGA is self-consistent on the ground state's structure and magnetic order, without spin–orbit coupling. In our tests against measured gaps, mean errors for s–p semiconductors and wide-gap insulators were: TASK +0.1 and −0.5 eV, mTASK +0.4 and +0.5, LAK −0.2 and −2.4, HLE17 −0.3 and −1.7, and r²SCAN −0.6 and −2.5. All were low for oxides with empty d shells, and TASK averaged −0.7 in oxides and fluorides. VASP gives the levels, and our own scripts find the band edges. Any check in GPAW calls Libxc through a wrapper of our own for LAK and HLE17, and makes some of its PAW files afresh.", "caveats": ["HLE17's authors scaled its exchange and correlation empirically, partly to match semiconductors' measured band gaps, and this crystal may have been among those used."]}, "values": {"band_gap_in_HLE17_in_eV": 0, "excess_of_the_least_direct_gap_over_the_band_gap_in_HLE17_in_eV": null}, "structure": {"cell": {"a": 6.104}, "sites": [["Ga", "4a", 0, 0, 0], ["Sb", "4c", 0.25, 0.25, 0.25]], "relaxed_in": "r²SCAN+rVV10", "starting_structure": "a calculated one from the Materials Project"}, "notes_on_the_results": {"notes": ["Band gap in HLE17, by VASP, on the structure that r²SCAN+rVV10 gave: none, or under 0.05 eV, as the valence and conduction bands touch or nearly do. Both edges are at Γ. The bands cross or nearly do, for instance at Γ.", "Band gap in r²SCAN+rVV10 itself, by our DFT code in the ground state: 0.51 eV, direct, at Γ."]}, "run_times": {"this_calculation": ["VASP, HLE17 ground state and band-edge search (2 atoms, 7×7×7 k-mesh): 66 s on 16 vCPUs (AMD EPYC)."]}}